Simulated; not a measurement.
{"formula": "La6PdSb2", "space_group": "P-62m", "property": "orbital make-up of the electronic states", "method": {"name": "r²SCAN+rVV10, with Löwdin's projections of the states", "program": "our DFT code", "known_error": "In our tests on 61 crystals, our DFT code and VASP agreed within 0.05 eV on a centre and 1 point on a share nine times in ten, but another choice of orbitals often changes a share by 10 to 60% of itself, and typically moves a centre by 0.1 eV, or by 0.3 for an early metal's d and 0.7 for a metal's p."}, "notes": ["Our DFT code projects the states on free atoms' orbitals, made orthogonal by Löwdin's method, and our own script averages over energy, so counts and shares are approximate.", "A shell's centre is the mean energy of the middle 80% of its filled states, over all its element's atoms, and its marks are the means around their 10% and 90% points. Its count includes its share of the bonds, so a formally empty shell has one too.", "Energies are from the Fermi level, and states are counted down to −12 eV, or −17 for La 5d, Sb 5s and Sb 5p. A shell may have gaps between its marks, so its centre is a mean and needn't be a level. Weight in a distant band can pull a mark far out, and the centre too.", "Densities of states are of both spins, and are converged to about 5%, except beside narrow peaks and in dips. Those at the Fermi level are averaged over about 0.1 eV, so beside a steep edge they take in its tail.", "The rest of the states lies in shells that aren't named, such as most elements' outer s, or in no orbital, as between the atoms. Most metals' empty p shells aren't projected on, so their neighbours' counts and shares take in part of that weight.", "The d shell of La is wide enough to take in part of the neighbours' states, so its weight in the filled states and at the Fermi level can be too high.", "The f shell of La is empty in the free atom, so its count is mixed in from other states, and its weight in the filled states and at the Fermi level depends much on the projection.", "These states are calculated without spin–orbit coupling, which would split Sb 5p.", "The remaining notes are on the crystal's structure and ground state.", "r²SCAN+rVV10 can give a metal moments that are too large, or that the real one lacks, and can choose the wrong order."], "caution": "The crystal's structure or ground state is in some doubt; see the notes after the results.", "structure": {"cell": {"a": 8.769, "c": 4.238}, "sites": [["La", "3f", 0.4147, 0, 0], ["La", "3g", 0.7544, 0, 0.5], ["Pd", "1a", 0, 0, 0], ["Sb", "2d", "1/3", "2/3", 0.5]], "relaxed_in": "r²SCAN+rVV10", "starting_structure": "a calculated one from the Alexandria database"}, "values": {"filled_shells": {"La 5d": {"electrons_per_atom": 2.2, "centre_eV": -1.53, "lower_mark_eV": -4.4, "upper_mark_eV": -0.2}, "La 4f": {"electrons_per_atom": 0.1, "centre_eV": -1.33, "lower_mark_eV": -3.5, "upper_mark_eV": -0.1}, "Pd 4d": {"electrons_per_atom": 9.1, "centre_eV": -3.49, "lower_mark_eV": -3.8, "upper_mark_eV": -3.1}, "Sb 5s": {"electrons_per_atom": 1.5, "centre_eV": -9.22, "lower_mark_eV": -9.5, "upper_mark_eV": -8.6}, "Sb 5p": {"electrons_per_atom": 3.6, "centre_eV": -2.56, "lower_mark_eV": -3.4, "upper_mark_eV": -1.3}}, "states_at_the_fermi_level_per_eV_per_atom": 0.76, "mean_states_per_eV_per_atom_in_ranges_from_the_fermi_level": {"−1.5 to 0 eV": 0.77, "−0.3 to 0 eV": 0.99, "0 to 0.3 eV": 0.87, "0 to 1.5 eV": 1.16}, "shares_at_the_fermi_level_percent": {"La 5d": 75, "La 4f": 7, "Sb 5p": 4, "Pd 4d": 1, "the rest": 12}, "states_at_the_fermi_level_per_eV_per_atom_of_its_element": {"La 5d": 0.85, "La 4f": 0.084, "Pd 4d": 0.098, "Sb 5s": 0.016, "Sb 5p": 0.13}}, "ground_state": {"method": "r²SCAN+rVV10", "program": "our DFT code", "energy_above_hull_meV_per_atom": 36, "magnetic_order": "ferrimagnetic"}, "notes_on_the_results": {"notes": ["Within 1.5 eV of the Fermi level the density of states, per eV and atom and averaged over about 0.1 eV, is highest (1.96) at the upper end of that range. Within 1.5 eV of the Fermi level it is lowest (0.21) at −1.35 eV.", "The remaining notes are on the crystal's structure and ground state.", "In its magnetic order, a distortion shifts atoms by up to 0.02 Å, which is averaged out in the structure that is given."]}, "run_times": {"this_property": ["Our DFT code, r²SCAN+rVV10 single point with density of states, 2 runs (9 atoms, 225 k-points, 1,296-point k-mesh for the density of states, spin-polarised): 2.9 to 7.6 min each on 16 vCPUs (AMD EPYC)."]}}